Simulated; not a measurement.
{"material": "amorphous SiO₂/largely crystalline HfO₂ with an oxide layer of 75% Ca and 25% Sr", "family": "dipole layers between amorphous silica and largely crystalline hafnia", "design": {"dopant": "Sr", "codopant": "Ca", "share": 75}, "added_cations_1e14_per_cm2": {"Ca": 5.44, "Sr": 1.81}, "method": "Learned potentials made this structure. NEP89 quenched the two films, and PET-MAD relaxed them, and then, with every mass set to 25 u, melted the middle of the stack at 5000 K, held it at 3200 K for 4.5 ps, cooled it to 1400 K in 9 ps and then to 100 K, and relaxed it. r²SCAN at 500 eV (PAW, Γ point, dipole correction) then relaxed it for up to 12 steps, towards 0.12 eV/Å. Atoms tagged 0 stayed where the potentials put them, and those tagged 2 moved as one body. The undoped stacks' and crystalline oxides' values were calculated beforehand in the DFT code, with the same PAW files. A threshold shift is the vacuum step of a blank, which is the same stack with a layer of HfO₂, less this stack's.", "check_against_measurements": "This method missed its check: for six elements, differences between mean shifts were 0.32 V off, where 0.25 was allowed and predicting no change gives 0.44. That supports a large change's direction, and not its size. The other quantities are unchecked. No measured shift was compared for Ca. Measured with Sr alone, in other stacks: the most negative of five caps of unknown dose (Kirsch et al., Applied Physics Letters, 2008), whose shifts were 0.25 to 0.6 V in size (Sivasubramani et al., VLSI Symposium 2007).", "limits": "There is no silicon channel, gate metal or fixed charge, and the layer was put at the interface by hand. The potentials have no explicit long-range electrostatics. PET-MAD's energies favour large dipoles more than r²SCAN's do, so it probably exaggerates differences between layers. The slab's free faces can set its gap. The melt's height is fixed by an assumed volume for each oxide, which the added thickness mostly repeats.", "note": "This is one small glass. Its step scatters from glass to glass by 0.6 to 1.2 V, depending on the layer, so only the mean of many is a prediction. A state's shares are as the DFT code divides it among the atoms, and another division would give other shares.", "zero_of_the_shifts": "The blank only adds HfO₂ to HfO₂, which should shift nothing, yet its vacuum step lies 0.26 ± 0.05 V from that of the stack with no layer, for an unknown cause. So the zero of these shifts is unsure by about that much, and those from the blank were mostly more negative than the measured ones.", "threshold_shift_of_all_cells_V": {"mean": -0.994, "standard_error": 0.088, "cells": 128, "mean_from_the_stack_with_no_layer": -0.729}, "r2SCAN": {"vacuum_step_hafnia_less_silica_eV": 0.033, "slab_gap_eV": 3.354, "highest_filled_state_shares": {"Si": 0.0, "O": 0.95, "Hf": 0.05, "Ca": 0.0, "Sr": 0.0}, "lowest_empty_state_shares": {"Si": 0.03, "O": 0.5, "Hf": 0.03, "Ca": 0.32, "Sr": 0.12}, "threshold_shift_V": -2.125, "largest_force_left_eV_per_angstrom": 0.065, "dopants": {"Ca": {"effective_coordination_number": 4.9, "oxygen_bond_angstrom": 2.272, "share_of_its_oxygens_on_Si": 0.3, "share_of_its_oxygens_on_Hf": 0.78}, "Sr": {"effective_coordination_number": 4.78, "oxygen_bond_angstrom": 2.489, "share_of_its_oxygens_on_Si": 0.44, "share_of_its_oxygens_on_Hf": 0.67}}, "Si_O_Si_bridges": 44, "oxygens_on_one_Si": 8, "O_O_bonds": 0}, "structure_from_the_learned_potentials": {"cell_angstrom": [10.5, 10.5, 29.0], "elements": "Si O Si Si Si O O O O Si O O Si O O O O O Si O O Si O O Si Si O Si O Si O O O O Si O O Si O Si O O O Si Si O Si Si Si O Si O O O Si O O O O O O O O Si O O O O O Si O O O Hf Hf Hf Hf Hf Hf O Hf O Hf O O O O O Hf Hf O O O O Hf O O O Hf O O O O O Hf O O O O Hf Hf Hf Hf O O O O O O O O Hf O Hf O O O Hf O O O O Hf O O O O Hf O Hf O O Hf O Ca O O Sr O O Ca O Ca Ca Ca Sr O O Ca O", "tags": "1111011000111011111000110010011000100100011110010011110001100100001101111212212111112121222112222111121212112122121122111121122111221122222212221111111111111111", "positions_angstrom": [[8.693, 8.234, 13.451], [8.725, 9.518, 12.396], [5.636, 7.816, 13.959], [2.417, 7.522, 9.695], [8.864, 7.868, 6.528], [9.339, 2.443, 12.235], [1.472, 6.849, 10.88], [5.533, 2.681, 6.865], [7.373, 4.471, 6.225], [2.384, 2.802, 9.081], [3.156, 10.317, 12.602], [9.408, 4.218, 10.408], [5.491, 3.577, 11.171], [10.433, 10.126, 8.756], [4.99, 10.377, 10.794], [8.734, 0.806, 10.071], [0.916, 9.059, 12.199], [3.174, 1.616, 9.905], [8.263, 7.677, 9.622], [9.747, 3.645, 5.576], [7.304, 3.575, 8.669], [9.928, 2.061, 5.956], [7.211, 7.524, 13.474], [1.866, 9.484, 14.762], [4.35, 5.27, 8.985], [6.373, 3.944, 7.375], [3.09, 8.781, 10.452], [0.784, 9.171, 7.744], [3.167, 4.187, 8.866], [0.234, 7.71, 11.567], [9.734, 7.868, 10.288], [6.188, 0.344, 5.846], [8.029, 0.079, 7.692], [1.421, 7.861, 8.429], [10.439, 3.346, 11.251], [2.064, 2.247, 7.617], [4.922, 0.519, 8.199], [7.67, 2.361, 12.526], [10.311, 8.581, 6.607], [8.949, 4.845, 6.358], [3.718, 6.763, 9.064], [1.046, 1.043, 13.367], [9.799, 7.168, 12.802], [8.445, 4.687, 9.214], [4.716, 1.042, 9.714], [1.906, 10.106, 7.06], [2.13, 1.106, 6.484], [7.997, 10.258, 11.137], [5.07, 1.144, 6.699], [5.334, 5.141, 7.716], [4.059, 9.334, 11.625], [4.812, 8.227, 12.532], [5.547, 2.354, 10.058], [7.817, 6.1, 9.78], [7.746, 10.481, 6.086], [3.649, 1.097, 5.9], [9.071, 6.394, 5.853], [5.164, 4.946, 10.343], [7.032, 3.612, 11.71], [9.815, 1.931, 7.585], [0.899, 1.515, 5.485], [7.407, 2.498, 14.089], [9.45, 4.824, 7.915], [9.256, 0.728, 8.524], [8.181, 7.773, 8.013], [7.981, 8.925, 5.646], [4.469, 3.319, 12.348], [7.154, 0.887, 11.99], [8.751, 1.072, 5.369], [1.652, 10.04, 13.27], [7.426, 8.957, 10.267], [1.062, 2.851, 10.102], [0.085, 8.521, 17.863], [7.075, 9.117, 23.202], [5.42, 7.516, 18.393], [8.825, 6.533, 22.103], [5.322, 1.281, 22.101], [0.404, 4.917, 16.278], [5.323, 6.53, 22.104], [7.048, 0.797, 17.701], [7.07, 4.752, 19.353], [1.731, 6.42, 16.334], [3.611, 4.792, 19.481], [1.888, 9.008, 19.606], [1.822, 10.412, 23.572], [0.336, 3.544, 17.769], [0.078, 5.124, 21.624], [3.65, 8.647, 17.773], [0.074, 9.119, 23.203], [1.823, 6.531, 22.108], [0.07, 10.373, 21.619], [1.762, 6.266, 19.758], [1.821, 3.7, 19.804], [3.572, 10.368, 21.617], [0.074, 3.867, 23.205], [7.075, 2.394, 21.813], [1.821, 2.718, 23.628], [5.363, 6.301, 19.98], [8.752, 7.515, 18.391], [3.373, 3.578, 17.729], [8.848, 0.94, 19.913], [8.825, 7.968, 23.63], [3.404, 0.84, 17.775], [5.323, 10.409, 23.573], [7.104, 10.244, 19.421], [0.075, 7.65, 21.813], [7.062, 6.258, 17.918], [3.811, 6.181, 17.959], [8.822, 10.41, 23.577], [3.628, 10.16, 19.485], [8.825, 1.282, 22.102], [3.574, 9.117, 23.201], [0.088, 10.101, 19.518], [1.823, 7.971, 23.631], [5.312, 0.955, 19.941], [10.051, 5.94, 17.843], [7.076, 10.367, 21.617], [3.573, 7.643, 21.815], [5.323, 8.989, 19.724], [8.857, 8.979, 19.74], [1.908, 1.032, 19.99], [10.44, 2.674, 14.251], [0.073, 2.401, 21.81], [1.89, 2.242, 18.339], [8.813, 6.286, 19.991], [7.075, 7.644, 21.814], [8.821, 5.159, 23.574], [1.947, 7.473, 18.169], [0.377, 0.808, 17.927], [8.816, 3.739, 19.639], [5.324, 2.717, 23.627], [3.57, 5.116, 21.621], [10.48, 4.775, 19.545], [5.313, 3.793, 19.687], [7.071, 5.118, 21.619], [3.573, 2.394, 21.814], [5.322, 5.159, 23.577], [3.572, 3.866, 23.204], [8.825, 2.718, 23.63], [1.821, 1.283, 22.099], [0.866, 3.748, 12.484], [5.324, 7.968, 23.628], [7.074, 3.865, 23.202], [1.823, 5.16, 23.584], [3.713, 9.864, 15.935], [5.151, 6.469, 14.734], [9.014, 8.806, 14.906], [7.173, 4.754, 15.342], [9.505, 4.416, 14.995], [5.538, 9.149, 14.887], [8.854, 2.205, 17.913], [1.501, 3.53, 15.257], [3.553, 5.199, 15.911], [0.084, 9.959, 16.043], [5.336, 2.266, 18.082], [7.417, 0.252, 15.294], [9.616, 1.431, 15.504], [7.107, 8.699, 17.92], [2.645, 2.27, 12.232], [7.036, 3.685, 17.554]]}, "structure_after_r2SCAN": {"cell_angstrom": [10.5, 10.5, 29.0], "elements": "Si O Si Si Si O O O O Si O O Si O O O O O Si O O Si O O Si Si O Si O Si O O O O Si O O Si O Si O O O Si Si O Si Si Si O Si O O O Si O O O O O O O O Si O O O O O Si O O O Hf Hf Hf Hf Hf Hf O Hf O Hf O O O O O Hf Hf O O O O Hf O O O Hf O O O O O Hf O O O O Hf Hf Hf Hf O O O O O O O O Hf O Hf O O O Hf O O O O Hf O O O O Hf O Hf O O Hf O Ca O O Sr O O Ca O Ca Ca Ca Sr O O Ca O", "tags": "1111011000111011111000110010011000100100011110010011110001100100001101111212212111112121222112222111121212112122121122111121122111221122222212221111111111111111", "positions_angstrom": [[8.774, 8.152, 13.295], [8.804, 9.528, 12.35], [5.779, 7.741, 13.649], [2.444, 7.538, 9.656], [8.864, 7.868, 6.528], [9.447, 2.373, 11.934], [1.543, 6.807, 10.82], [5.533, 2.681, 6.865], [7.373, 4.471, 6.225], [2.384, 2.802, 9.081], [3.258, 10.29, 12.496], [9.438, 4.362, 10.398], [5.534, 3.595, 11.182], [10.433, 10.126, 8.756], [5.082, 10.37, 10.714], [8.69, 0.792, 10.037], [0.945, 9.077, 11.928], [3.168, 1.635, 9.925], [8.241, 7.644, 9.61], [9.747, 3.645, 5.576], [7.304, 3.575, 8.669], [9.928, 2.061, 5.956], [7.321, 7.447, 13.102], [1.898, 9.388, 14.463], [4.35, 5.27, 8.985], [6.373, 3.944, 7.375], [3.115, 8.839, 10.324], [0.784, 9.171, 7.744], [3.167, 4.187, 8.866], [0.293, 7.671, 11.44], [9.74, 7.777, 10.207], [6.188, 0.344, 5.846], [8.029, 0.079, 7.692], [1.421, 7.861, 8.429], [10.505, 3.4, 11.088], [2.064, 2.247, 7.617], [4.922, 0.519, 8.199], [7.821, 2.366, 12.329], [10.311, 8.581, 6.607], [8.949, 4.845, 6.358], [3.718, 6.763, 9.064], [1.044, 0.996, 13.07], [9.926, 7.13, 12.703], [8.433, 4.708, 9.206], [4.698, 1.069, 9.71], [1.906, 10.106, 7.06], [2.13, 1.106, 6.484], [8.012, 10.234, 11.109], [5.07, 1.144, 6.699], [5.334, 5.141, 7.716], [4.126, 9.32, 11.492], [4.866, 8.121, 12.28], [5.534, 2.376, 10.075], [7.729, 6.093, 9.742], [7.746, 10.481, 6.086], [3.649, 1.097, 5.9], [9.071, 6.394, 5.853], [5.136, 4.945, 10.364], [7.118, 3.617, 11.594], [9.815, 1.931, 7.585], [0.899, 1.515, 5.485], [7.881, 2.543, 13.908], [9.45, 4.824, 7.915], [9.256, 0.728, 8.524], [8.181, 7.773, 8.013], [7.981, 8.925, 5.646], [4.66, 3.356, 12.48], [7.198, 0.882, 11.982], [8.751, 1.072, 5.369], [1.697, 10.026, 13.009], [7.437, 8.925, 10.275], [0.977, 2.874, 9.895], [0.472, 8.302, 17.469], [7.48, 8.882, 22.766], [5.797, 7.321, 17.964], [9.23, 6.298, 21.667], [5.727, 1.046, 21.665], [0.818, 4.697, 15.896], [5.728, 6.295, 21.668], [7.408, 0.598, 17.334], [7.437, 4.548, 18.949], [2.129, 6.202, 15.893], [3.984, 4.564, 19.061], [2.281, 8.764, 19.195], [2.226, 10.176, 23.136], [0.716, 3.321, 17.363], [0.483, 4.889, 21.188], [4.015, 8.44, 17.351], [0.479, 8.884, 22.767], [2.228, 6.296, 21.672], [0.475, 10.138, 21.183], [2.164, 6.024, 19.343], [2.218, 3.457, 19.387], [3.976, 10.133, 21.181], [0.479, 3.632, 22.769], [7.479, 2.159, 21.377], [2.226, 2.482, 23.192], [5.799, 6.077, 19.528], [9.147, 7.299, 17.98], [3.73, 3.38, 17.265], [9.248, 0.704, 19.486], [9.23, 7.733, 23.194], [3.782, 0.64, 17.339], [5.728, 10.174, 23.137], [7.487, 10.013, 19.018], [0.479, 7.414, 21.377], [7.458, 6.042, 17.444], [4.191, 5.975, 17.558], [9.226, 10.175, 23.141], [4.016, 9.938, 19.062], [9.23, 1.046, 21.666], [3.979, 8.882, 22.765], [0.478, 9.868, 19.114], [2.228, 7.736, 23.195], [5.691, 0.722, 19.509], [10.506, 5.749, 17.449], [7.48, 10.132, 21.181], [3.978, 7.408, 21.379], [5.694, 8.754, 19.309], [9.252, 8.743, 19.33], [2.314, 0.795, 19.556], [10.327, 2.521, 13.996], [0.478, 2.166, 21.374], [2.264, 2.016, 17.92], [9.191, 6.058, 19.552], [7.479, 7.409, 21.378], [9.225, 4.924, 23.138], [2.321, 7.252, 17.773], [0.763, 0.593, 17.525], [9.193, 3.534, 19.228], [5.728, 2.482, 23.191], [3.974, 4.881, 21.185], [10.867, 4.54, 19.134], [5.68, 3.573, 19.271], [7.476, 4.883, 21.183], [3.977, 2.159, 21.378], [5.726, 4.924, 23.141], [3.977, 3.631, 22.768], [9.23, 2.483, 23.194], [2.226, 1.048, 21.663], [0.905, 3.815, 12.315], [5.729, 7.733, 23.192], [7.478, 3.63, 22.766], [2.228, 4.925, 23.148], [3.837, 9.697, 15.552], [5.378, 6.405, 14.46], [9.022, 8.614, 14.791], [7.497, 4.816, 15.206], [9.768, 4.358, 14.769], [5.71, 9.093, 14.534], [9.206, 2.002, 17.546], [1.701, 3.198, 14.786], [3.957, 5.029, 15.538], [0.194, 9.766, 15.77], [5.698, 2.052, 17.682], [7.545, 0.156, 14.994], [9.749, 1.238, 15.294], [7.492, 8.486, 17.532], [2.701, 2.533, 12.724], [7.387, 3.471, 17.178]]}, "run_times": ["melt and quench of 2 cells with the learned potential PET-MAD, 64 runs (160 atoms): 1,913 to 5,039 s each on 4 vCPUs (AMD EPYC, Intel Xeon).", "r²SCAN relaxation, 128 runs (160 atoms): 140 to 830 s each on 16 vCPUs (AMD EPYC, Intel Xeon).", "HSE06 single point, 4 runs (160 atoms): 437 to 638 s each on 16 vCPUs (AMD EPYC)."]}